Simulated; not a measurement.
{"formula": "V5Mo5Si6", "space_group": "Amm2", "property": "relaxed structure and formation energy", "method": {"name": "r²SCAN", "program": "dft", "known_error": "On magnetic metals in our tests, it missed measured formation enthalpies by 0.08 eV per atom and volumes by 2% on average. Its competing phases and elements may have used any of our builds. Put on one zero, their energies agreed within 0.13 meV per atom in nine of ten, but about one magnetic run in fifty ended in another state."}, "notes": ["A learned potential took the relaxation's first steps, and DFT finished it. No distortion of lower symmetry was looked for, except any that an order of spins or orbitals brings, so the crystal may be unstable against one.", "The hull is built from a list of measured and predicted phases of these elements, in the same method. Most of those were relaxed by a learned potential and then loosely by DFT, which in a few left the potential's cell as it was.", "In our tests the cohesive energies of 22 transition metals missed by 0.4 eV per atom on average, and a compound carries its elements' errors in proportion.", "The states at the Fermi level are averaged over about 0.1 eV.", "A label such as V1 counts that element's sites, in the structure's order.", "The formation energy is relative to bcc V, bcc Mo and diamond Si.", "Our list of phases has no other structure of this formula, so none was compared."], "caution": "Some of these results are doubtful; see the notes after them.", "structure": {"cell": {"a": 4.845, "b": 12.43, "c": 7.18}, "sites": [["V", "2a", 0, 0, 0], ["V", "8f", 0.2487, 0.167, 0.2545], ["Mo", "2b", 0.5, 0, 0.5095], ["Mo", "4d", 0, 0.1229, 0.631], ["Mo", "4e", 0.5, 0.122, 0.8791], ["Si", "2a", 0, 0, 0.3515], ["Si", "2b", 0.5, 0, 0.1549], ["Si", "4d", 0, 0.1981, 0.955], ["Si", "4e", 0.5, 0.2001, 0.5545]], "relaxed_in": "r²SCAN", "before_relaxation": {"source": "a calculated one from the Alexandria database", "space_group": "Amm2", "cell": {"a": 4.879, "b": 12.484, "c": 7.215}, "sites": [["V", "2a", 0, 0, 0], ["V", "8f", 0.2485, 0.1667, 0.2544], ["Mo", "2b", 0.5, 0, 0.5096], ["Mo", "4d", 0, 0.1223, 0.632], ["Mo", "4e", 0.5, 0.1215, 0.8785], ["Si", "2a", 0, 0, 0.3519], ["Si", "2b", 0.5, 0, 0.1545], ["Si", "4d", 0, 0.1981, 0.9549], ["Si", "4e", 0.5, 0.2, 0.5546]]}}, "values": {"formation_energy_eV_per_atom": -0.533, "energy_above_hull_meV_per_atom": 0, "cohesive_energy_eV_per_atom": 5.5, "band_gap_eV": 0.0, "states_at_fermi_level_per_eV_per_atom": 0.71, "unenhanced_sommerfeld_coefficient_mJ_per_K2_per_mol_of_atoms": 1.67, "density_g_per_cm3": 6.94, "volume_Å3_per_atom": 13.51, "magnetic_order": "antiferromagnetic", "kind_of_order_is_decided_in_this_method": false, "net_moment_μB_per_formula_unit": 0.0, "dimensions_of_bonding": 3, "is_polar": true, "nearest_neighbours_Å": {"V–V": 2.41, "V–Si": 2.48, "Mo–Si": 2.49}, "neighbours": {"V1": "5 Si (2 at 2.48, 1 at 2.52 and 2 at 2.67 Å), 6 Mo (4 at 2.99 and 2 at 3.06 Å) and 4 V at 3.02 Å", "V2": "3 V (1 at 2.41, 1 at 2.44 and 1 at 3.02 Å), 6 Si at 2.49 to 2.52 Å and 5 Mo (3 at 3.01, 1 at 3.02 and 1 at 3.03 Å)", "Mo1": "5 Si (2 at 2.51, 1 at 2.55 and 2 at 2.67 Å), 6 Mo (4 at 2.99 and 2 at 3.06 Å) and 4 V at 3.02 Å", "Mo2": "5 Si at 2.51 to 2.66 Å, 5 Mo (2 at 2.99, 2 at 3.01 and 1 at 3.05 Å) and 5 V (4 at 3.01 and 1 at 3.06 Å)", "Mo3": "5 Si at 2.49 to 2.66 Å, 6 V (2 at 2.99, 2 at 3.01 and 2 at 3.03 Å) and 4 Mo (2 at 3.01, 1 at 3.03 and 1 at 3.06 Å)", "Si1 and Si3": "5 V at 2.48 to 2.52 Å, 4 Mo at 2.51 to 2.67 Å and 2 Si at 2.80 to 2.82 Å", "Si2": "3 Mo (2 at 2.49 and 1 at 2.55 Å), 6 V (4 at 2.51 and 2 at 2.67 Å) and 2 Si at 2.80 Å", "Si4": "4 V at 2.51 Å, 5 Mo at 2.51 to 2.66 Å and 2 Si at 2.82 Å"}, "lowest_mixture_of_other_formulas": [{"formula": "VMo4Si3", "space_group": "I4/mcm", "share_of_atoms": 0.625, "formation_energy_eV_per_atom": -0.477, "structure_is_from": "the Materials Project"}, {"formula": "V5Si3", "space_group": "I4/mcm", "share_of_atoms": 0.375, "formation_energy_eV_per_atom": -0.622, "structure_is_from": "the Materials Project"}], "energy_above_that_mixture_meV_per_atom": -1}, "notes_on_the_results": {"notes": ["The relaxed crystal is itself among the listed phases, one from Alexandria.", "The magnetic order is undecided, since the lowest states are too close to rank with confidence. DFT often gives a metal weak moments that the real one lacks, so this one's may not be real."]}, "run_times": {"relaxation_and_ground_state": ["The learned potential PET-OMat, first guess at the structure, which DFT may not use (16 atoms): 14 s on 4 vCPUs (AMD EPYC).", "r²SCAN single point, 2 runs (16 atoms): 21 s (160 k-points, light settings) and 29 s (48 k-points, spin-polarised) on 4 vCPUs (AMD EPYC).", "r²SCAN single point, 13 runs (spin-polarised): from 14 s (16 atoms, 160 k-points, light settings) to 94 s (32 atoms, 245 k-points) on 16 vCPUs (AMD EPYC), summing to 8.6 min.", "r²SCAN relaxation (16 atoms, 168 k-points, spin-polarised, 5 steps): 32 s on 16 vCPUs (AMD EPYC).", "r²SCAN single point with band energies (32 atoms, 245 k-points, bands at 106 k-points, spin-polarised): 2.8 min on 16 vCPUs (AMD EPYC).", "Together these used 3.2 vCPU-hours."]}}